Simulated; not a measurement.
{"formula": "LiYSeS", "space_group": "R3m", "property": "band gap", "method": {"name": "HSE06, without phonons or spin–orbit coupling, but for the values that name the coupling", "program": "dft", "known_error": "In our tests on 150 semiconductors to which it gave 1 to 4 eV, HSE06 missed the measured gap by 0.3 eV on average, and was up to about 1 eV too narrow in ionic ones."}, "notes": ["HSE06's band edges were sought on its k-mesh, at points where the ground state's bands lie at or near their edges, and where its own levels pointed to a narrower gap. So a place that symmetry doesn't fix is usually taken from those bands, and is only rough.", "In our tests on 16 gaps under 4 eV, HSE06 with the coupling was 0.2 eV narrower than measured on average, and it can be 1 eV narrower in an ionic crystal.", "Coordinates of k are in the reciprocal axes of the conventional cell."], "structure": {"cell": {"a": 3.986, "c": 18.999}, "sites": [["Li", "3a", 0, 0, 0], ["Y", "3a", 0, 0, 0.4957], ["Se", "3a", 0, 0, 0.2512], ["S", "3a", 0, 0, 0.7509]], "relaxed_in": "r²SCAN", "starting_structure": "a calculated one from the Open Quantum Materials Database"}, "values": {"band_gap_eV": 2.66, "gap_type": "indirect", "valence_top_at": "near k = (0.05, 0.05, 0)", "conduction_bottom_at": "zone-boundary point k = (0, 0.5, 1)", "least_direct_gap_eV": 3.78, "least_direct_gap_at": "near k = (0.02, 0.49, 1)", "band_gap_with_spin_orbit_eV": 2.57}, "ground_state": {"method": "r²SCAN", "program": "dft", "energy_above_hull_meV_per_atom": 6, "band_gap_eV": 2.2, "magnetic_order": "none"}, "notes_on_the_results": {"notes": ["The gap with spin–orbit coupling is HSE06's, less the 0.09 eV that the coupling takes from the gap in r²SCAN on this structure."]}, "run_times": {"this_property": ["HSE06 single point with band energies (4 atoms, 108 k-points, bands at 5 k-points): 8 s on 16 vCPUs (AMD EPYC).", "r²SCAN+SOC single point with band energies (4 atoms, 108 k-points, with a search for the band edges over many further k-points): 7 s on 16 vCPUs (AMD EPYC).", "Together these used 4.0 vCPU-minutes.", "Of these, the runs added for a study of the band edges with spin–orbit coupling (methods run: r²SCAN+SOC) used 1.9 vCPU-minutes.", "A calculation may also rest on runs that weren't added for it."]}}